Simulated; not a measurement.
{"formula": "CsHS2O7", "space_group": "P-1", "property": "infrared spectrum", "method": {"name": "r²SCAN, from the harmonic vibrations at Γ and the Born charges", "program": "dft", "known_error": "In our tests of r²SCAN on 200 measured infrared and Raman lines of 41 crystals, half of the frequencies were within 1.6% and nine in ten within 7%, soft ones worst, but no intensity was compared with a measurement."}, "notes": ["By symmetry, the optical modes are 33Ag, seen in Raman spectra alone; and 30Au, seen in infrared spectra alone.", "Only a few kinds of bond are examined in naming a mode's motion, so it may also stretch others.", "The lines are at their harmonic, transverse frequencies. Stability away from Γ wasn't calculated. Intensities are areas, averaged over directions and for a mole of the formula as it's written. A relative one has the largest as 100, and is null where symmetry forbids the line. Only the main shares of the kinetic energy are given.", "The remaining notes are on the crystal's structure and ground state.", "The gap in r²SCAN is typically 20 to 30% too narrow, by our tests."], "caution": "Some of these results are doubtful; see the notes after them.", "values": {"infrared_active_lines": 30, "strongest_line_cm-1": 2797, "its_intensity_km_per_mol": 3366, "total_intensity_km_per_mol": 8470, "highest_polar_longitudinal_frequency_cm-1": 2875, "lines": [{"frequency_cm-1": 32, "symmetry": "Ag", "relative_intensity": null, "raman_active": true, "kinetic_energy": "Cs 51%, O 31%, S 18%"}, {"frequency_cm-1": 44, "symmetry": "Ag", "relative_intensity": null, "raman_active": true, "kinetic_energy": "Cs 80%"}, {"frequency_cm-1": 44, "symmetry": "Au", "relative_intensity": 0, "raman_active": false, "kinetic_energy": "O 59%, Cs 23%, S 18%", "motion": "turns HS₂O₇ groups"}, {"frequency_cm-1": 45, "symmetry": "Ag", "relative_intensity": null, "raman_active": true, "kinetic_energy": "Cs 62%, O 25%"}, {"frequency_cm-1": 50, "symmetry": "Au", "relative_intensity": 0, "raman_active": false, "kinetic_energy": "Cs 44%, O 42%"}, {"frequency_cm-1": 58, "symmetry": "Ag", "relative_intensity": null, "raman_active": true, "kinetic_energy": "O 65%, S 28%", "motion": "shifts HS₂O₇ groups"}, {"frequency_cm-1": 60, "symmetry": "Ag", "relative_intensity": null, "raman_active": true, "kinetic_energy": "O 48%, Cs 31%, S 20%"}, {"frequency_cm-1": 71, "symmetry": "Au", "relative_intensity": 0, "raman_active": false, "kinetic_energy": "Cs 48%, O 37%"}, {"frequency_cm-1": 78, "symmetry": "Ag", "relative_intensity": null, "raman_active": true, "kinetic_energy": "O 44%, Cs 37%, S 19%"}, {"frequency_cm-1": 83, "symmetry": "Au", "relative_intensity": 0, "raman_active": false, "kinetic_energy": "O 46%, Cs 38%, S 16%"}, {"frequency_cm-1": 87, "symmetry": "Ag", "relative_intensity": null, "raman_active": true, "kinetic_energy": "O 53%, Cs 25%, S 22%"}, {"frequency_cm-1": 93, "symmetry": "Au", "relative_intensity": 0, "raman_active": false, "kinetic_energy": "O 90%", "motion": "turns HS₂O₇ groups"}, {"frequency_cm-1": 102, "symmetry": "Ag", "relative_intensity": null, "raman_active": true, "kinetic_energy": "O 92%"}, {"frequency_cm-1": 103, "symmetry": "Au", "relative_intensity": 0, "raman_active": false, "kinetic_energy": "O 76%"}, {"frequency_cm-1": 109, "symmetry": "Ag", "relative_intensity": null, "raman_active": true, "kinetic_energy": "O 91%", "motion": "bends HS₂O₇ groups"}, {"frequency_cm-1": 110, "symmetry": "Ag", "relative_intensity": null, "raman_active": true, "kinetic_energy": "O 88%", "motion": "bends HS₂O₇ groups"}, {"frequency_cm-1": 113, "symmetry": "Au", "relative_intensity": 0, "raman_active": false, "kinetic_energy": "O 93%", "motion": "bends HS₂O₇ groups"}, {"frequency_cm-1": 158, "symmetry": "Au", "relative_intensity": 0, "raman_active": false, "kinetic_energy": "O 86%", "motion": "bends HS₂O₇ groups"}, {"frequency_cm-1": 164, "symmetry": "Ag", "relative_intensity": null, "raman_active": true, "kinetic_energy": "O 83%", "motion": "bends HS₂O₇ groups"}, {"frequency_cm-1": 174, "symmetry": "Au", "relative_intensity": 3, "raman_active": false, "kinetic_energy": "O 85%", "motion": "bends HS₂O₇ groups"}, {"frequency_cm-1": 178, "symmetry": "Ag", "relative_intensity": null, "raman_active": true, "kinetic_energy": "O 84%", "motion": "bends HS₂O₇ groups"}, {"frequency_cm-1": 297, "symmetry": "Ag", "relative_intensity": null, "raman_active": true, "kinetic_energy": "O 91%", "motion": "bends HS₂O₇ groups"}, {"frequency_cm-1": 297, "symmetry": "Au", "relative_intensity": 0, "raman_active": false, "kinetic_energy": "O 88%", "motion": "bends HS₂O₇ groups"}, {"frequency_cm-1": 307, "symmetry": "Au", "relative_intensity": 2, "raman_active": false, "kinetic_energy": "O 83%, S 16%", "motion": "bends HS₂O₇ groups"}, {"frequency_cm-1": 317, "symmetry": "Ag", "relative_intensity": null, "raman_active": true, "kinetic_energy": "O 86%", "motion": "bends HS₂O₇ groups"}, {"frequency_cm-1": 330, "symmetry": "Ag", "relative_intensity": null, "raman_active": true, "kinetic_energy": "O 87%", "motion": "bends HS₂O₇ groups"}, {"frequency_cm-1": 332, "symmetry": "Au", "relative_intensity": 1, "raman_active": false, "kinetic_energy": "O 89%", "motion": "bends HS₂O₇ groups"}, {"frequency_cm-1": 427, "symmetry": "Au", "relative_intensity": 1, "raman_active": false, "kinetic_energy": "O 98%", "motion": "bends HS₂O₇ groups"}, {"frequency_cm-1": 427, "symmetry": "Ag", "relative_intensity": null, "raman_active": true, "kinetic_energy": "O 98%", "motion": "bends HS₂O₇ groups"}, {"frequency_cm-1": 484, "symmetry": "Au", "relative_intensity": 1, "raman_active": false, "kinetic_energy": "O 84%", "motion": "bends HS₂O₇ groups"}, {"frequency_cm-1": 486, "symmetry": "Ag", "relative_intensity": null, "raman_active": true, "kinetic_energy": "O 84%", "motion": "bends HS₂O₇ groups"}, {"frequency_cm-1": 523, "symmetry": "Ag", "relative_intensity": null, "raman_active": true, "kinetic_energy": "O 82%, S 17%", "motion": "bends HS₂O₇ groups"}, {"frequency_cm-1": 526, "symmetry": "Au", "relative_intensity": 4, "raman_active": false, "kinetic_energy": "O 81%, S 18%", "motion": "bends HS₂O₇ groups"}, {"frequency_cm-1": 533, "symmetry": "Au", "relative_intensity": 15, "raman_active": false, "kinetic_energy": "O 60%, S 38%", "motion": "bends HS₂O₇ groups"}, {"frequency_cm-1": 535, "symmetry": "Ag", "relative_intensity": null, "raman_active": true, "kinetic_energy": "O 80%, S 19%", "motion": "bends HS₂O₇ groups"}, {"frequency_cm-1": 537, "symmetry": "Au", "relative_intensity": 2, "raman_active": false, "kinetic_energy": "O 76%, S 23%", "motion": "bends HS₂O₇ groups"}, {"frequency_cm-1": 557, "symmetry": "Ag", "relative_intensity": null, "raman_active": true, "kinetic_energy": "O 68%, S 31%", "motion": "bends HS₂O₇ groups"}, {"frequency_cm-1": 572, "symmetry": "Au", "relative_intensity": 5, "raman_active": false, "kinetic_energy": "O 77%, S 22%", "motion": "bends HS₂O₇ groups"}, {"frequency_cm-1": 581, "symmetry": "Ag", "relative_intensity": null, "raman_active": true, "kinetic_energy": "O 70%, S 29%", "motion": "bends HS₂O₇ groups"}, {"frequency_cm-1": 634, "symmetry": "Au", "relative_intensity": 0, "raman_active": false, "kinetic_energy": "O 71%, S 28%", "motion": "bends HS₂O₇ groups"}, {"frequency_cm-1": 636, "symmetry": "Ag", "relative_intensity": null, "raman_active": true, "kinetic_energy": "O 74%, S 25%", "motion": "bends HS₂O₇ groups"}, {"frequency_cm-1": 682, "symmetry": "Au", "relative_intensity": 7, "raman_active": false, "kinetic_energy": "O 76%, S 21%", "motion": "stretches S–O"}, {"frequency_cm-1": 699, "symmetry": "Ag", "relative_intensity": null, "raman_active": true, "kinetic_energy": "O 69%, S 29%", "motion": "stretches S–O"}, {"frequency_cm-1": 759, "symmetry": "Au", "relative_intensity": 21, "raman_active": false, "kinetic_energy": "O 73%, S 22%", "motion": "stretches S–O"}, {"frequency_cm-1": 761, "symmetry": "Ag", "relative_intensity": null, "raman_active": true, "kinetic_energy": "O 73%, S 22%", "motion": "stretches S–O"}, {"frequency_cm-1": 866, "symmetry": "Ag", "relative_intensity": null, "raman_active": true, "kinetic_energy": "H 87%", "motion": "bends HS₂O₇ groups"}, {"frequency_cm-1": 868, "symmetry": "Au", "relative_intensity": 6, "raman_active": false, "kinetic_energy": "H 86%", "motion": "bends HS₂O₇ groups"}, {"frequency_cm-1": 940, "symmetry": "Au", "relative_intensity": 8, "raman_active": false, "kinetic_energy": "O 76%, S 22%", "motion": "stretches S–O"}, {"frequency_cm-1": 943, "symmetry": "Ag", "relative_intensity": null, "raman_active": true, "kinetic_energy": "O 79%, S 20%", "motion": "stretches S–O"}, {"frequency_cm-1": 1068, "symmetry": "Ag", "relative_intensity": null, "raman_active": true, "kinetic_energy": "O 87%", "motion": "stretches S–O"}, {"frequency_cm-1": 1069, "symmetry": "Au", "relative_intensity": 2, "raman_active": false, "kinetic_energy": "O 86%", "motion": "stretches S–O"}, {"frequency_cm-1": 1181, "symmetry": "Au", "relative_intensity": 11, "raman_active": false, "kinetic_energy": "O 68%, S 27%", "motion": "stretches S–O"}, {"frequency_cm-1": 1191, "symmetry": "Ag", "relative_intensity": null, "raman_active": true, "kinetic_energy": "O 64%, S 31%", "motion": "stretches S–O"}, {"frequency_cm-1": 1245, "symmetry": "Au", "relative_intensity": 21, "raman_active": false, "kinetic_energy": "O 47%, S 36%, H 17%", "motion": "stretches S–O antisymmetrically"}, {"frequency_cm-1": 1251, "symmetry": "Ag", "relative_intensity": null, "raman_active": true, "kinetic_energy": "O 37%, H 36%, S 27%", "motion": "stretches S–O"}, {"frequency_cm-1": 1269, "symmetry": "Au", "relative_intensity": 4, "raman_active": false, "kinetic_energy": "H 62%, O 25%", "motion": "bends HS₂O₇ groups"}, {"frequency_cm-1": 1277, "symmetry": "Ag", "relative_intensity": null, "raman_active": true, "kinetic_energy": "H 43%, O 36%, S 21%"}, {"frequency_cm-1": 1307, "symmetry": "Ag", "relative_intensity": null, "raman_active": true, "kinetic_energy": "O 54%, S 45%", "motion": "stretches S–O antisymmetrically"}, {"frequency_cm-1": 1310, "symmetry": "Au", "relative_intensity": 17, "raman_active": false, "kinetic_energy": "O 54%, S 45%", "motion": "stretches S–O antisymmetrically"}, {"frequency_cm-1": 1407, "symmetry": "Au", "relative_intensity": 16, "raman_active": false, "kinetic_energy": "O 47%, S 45%", "motion": "stretches S–O antisymmetrically"}, {"frequency_cm-1": 1414, "symmetry": "Ag", "relative_intensity": null, "raman_active": true, "kinetic_energy": "O 46%, S 45%", "motion": "stretches S–O antisymmetrically"}, {"frequency_cm-1": 2797, "symmetry": "Au", "relative_intensity": 100, "raman_active": false, "kinetic_energy": "H 92%", "motion": "stretches O–H"}, {"frequency_cm-1": 2804, "symmetry": "Ag", "relative_intensity": null, "raman_active": true, "kinetic_energy": "H 92%", "motion": "stretches O–H"}]}, "structure": {"cell": {"a": 5.422, "b": 7.992, "c": 8.808, "alpha": 93.66, "beta": 103.41, "gamma": 106.1}, "sites": [["Cs", "2i", 0.202, 0.3117, 0.1364], ["H", "2i", 0.1856, 0.8902, 0.3453], ["S", "2i", 0.1506, 0.3056, 0.6175], ["S", "2i", 0.482, 0.1383, 0.8208], ["O", "2i", 0.1001, 0.8534, 0.4339], ["O", "2i", 0.157, 0.4047, 0.7606], ["O", "2i", 0.1847, 0.3893, 0.4831], ["O", "2i", 0.2399, 0.0318, 0.849], ["O", "2i", 0.3524, 0.9589, 0.2282], ["O", "2i", 0.3731, 0.7085, 0.0641], ["O", "2i", 0.3903, 0.2202, 0.6521]], "relaxed_in": "r²SCAN", "starting_structure": "a calculated one from the Materials Project"}, "ground_state": {"method": "r²SCAN", "program": "dft", "energy_above_hull_meV_per_atom": 0, "magnetic_order": "none"}, "notes_on_the_results": {"notes": ["The Born charges, as means over directions and each element's atoms, are 1.36 for Cs, 0.84 for H, 3.28 for S and −1.25 for O. A line's dipole needn't follow from the mean Born charges, since their principal values run from 0.29 to 1.92 for H and from −2.93 to −0.62 for O.", "A proton lies in a short hydrogen bond, which harmonic vibrations describe poorly."]}, "run_times": {"this_property": ["r²SCAN DFPT Γ-point phonons, permittivity and Born charges with their ground state (22 atoms, 32 k-points, further k-points of its own for the field's response): 43 s on 16 vCPUs (AMD EPYC)."]}}